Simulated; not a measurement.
{"formula": "Mg2TeSe", "space_group": "R3m", "property": "relaxed structure and formation energy", "method": {"name": "r²SCAN+rVV10", "program": "dft", "known_error": "On compounds with a large volume per atom in our tests, it missed measured formation enthalpies by 0.06 eV per atom and volumes by 1.7% on average. Its competing phases and elements may have used one too. Put on one zero, their energies agreed within 0.13 meV per atom in nine of ten, but about one magnetic run in fifty ended in another state."}, "notes": ["A learned potential took the relaxation's first steps, and DFT finished it. No distortion of lower symmetry was looked for, except any that an order of spins or orbitals brings, so the crystal may be unstable against one.", "The values with spin–orbit coupling rest on a further run, with no atom moved. All the others leave it out.", "The hull is built from a list of measured and predicted phases of these elements, in the same method. Most of those were relaxed by a learned potential and then loosely by DFT, which in a few left the potential's cell as it was.", "A label such as Mg1 counts that element's sites, in the structure's order.", "The formation energy is relative to hcp Mg, trigonal Te and trigonal Se.", "The relaxed crystal is itself among the listed phases, one from the Materials Project.", "The gap in r²SCAN+rVV10 is typically 20 to 30% too narrow, by our tests.", "With spin–orbit coupling a gap in r²SCAN+rVV10 is usually too narrow, so it needn't be nearer the real one than the gap without."], "values": {"formation_energy_eV_per_atom": -1.213, "energy_above_hull_meV_per_atom": 38, "cohesive_energy_eV_per_atom": 3.42, "band_gap_eV": 2.35, "gap_is_direct": true, "least_direct_gap_eV": 2.35, "density_g_per_cm3": 3.58, "volume_Å3_per_atom": 29.56, "magnetic_order": "none", "formation_energy_with_spin_orbit_eV_per_atom": -1.207, "band_gap_with_spin_orbit_eV": 2.09, "least_direct_gap_with_spin_orbit_eV": 2.09, "dimensions_of_bonding": 3, "is_polar": true, "nearest_neighbours_Å": {"Mg–Se": 2.57, "Mg–Te": 2.74}, "neighbours": {"Mg1": "1 Se at 2.57 Å and 3 Te at 2.74 Å [MgSeTe₃ tetrahedron, angles 106 to 113°]", "Mg2": "3 Se at 2.63 Å and 1 Te at 2.78 Å [MgSe₃Te tetrahedron, angles 106 to 112°]", "Te": "4 Mg (3 at 2.74 and 1 at 2.78 Å)", "Se": "4 Mg (1 at 2.57 and 3 at 2.63 Å)"}, "lowest_mixture_of_other_formulas": [{"formula": "MgSe", "space_group": "Fm-3m", "share_of_atoms": 0.5, "formation_energy_eV_per_atom": -1.473, "structure_is_from": "the Materials Project"}, {"formula": "MgTe", "space_group": "P6_3mc", "share_of_atoms": 0.5, "formation_energy_eV_per_atom": -1.029, "structure_is_from": "the Materials Project"}], "energy_above_that_mixture_meV_per_atom": 38}, "structure": {"cell": {"a": 4.368, "c": 21.47}, "sites": [["Mg", "3a", 0, 0, 0], ["Mg", "3a", 0, 0, 0.4874], ["Te", "3a", 0, 0, 0.617], ["Se", "3a", 0, 0, 0.1196]], "relaxed_in": "r²SCAN+rVV10", "before_relaxation": {"source": "a calculated one from the Materials Project", "space_group": "R3m", "cell": {"a": 4.425, "c": 21.702}, "sites": [["Mg", "3a", 0, 0, 0], ["Mg", "3a", 0, 0, 0.4887], ["Te", "3a", 0, 0, 0.6178], ["Se", "3a", 0, 0, 0.1199]]}}, "notes_on_the_results": {"notes": ["Through its 3 Te and 1 Se, Mg1 shares corners with 12 Mg (Mg–Se/Te–Mg 106 to 113°). Through its 1 Te and 3 Se, Mg2 shares corners with 12 Mg (Mg–Se/Te–Mg 106 to 113°).", "Another structure of this formula, one from Alexandria in space group I-42d, lies 16 meV per atom below the crystal. That structure has a formation energy of −1.229 eV per atom and 29.6 Å³ per atom, and is listed with 8 atoms in its primitive cell. On its own mesh of k-points, that structure's gap is 3.0 eV in r²SCAN+rVV10.", "No moments survive from a start with parallel spins.", "The band gap is direct, at Γ."]}, "run_times": {"relaxation_and_ground_state": ["The learned potential PET-MAD, first guess at the structure, which DFT may not use (4 atoms): 12 s on 4 vCPUs (AMD EPYC).", "r²SCAN+rVV10 single point, 3 runs (4 atoms): from 6 s (108 k-points, spin-polarised) to 8 s (392 k-points) on 4 vCPUs, summing to 20 s.", "r²SCAN+rVV10 relaxation (4 atoms, 108 k-points, 5 steps): 5 s on 4 vCPUs (AMD EPYC 9R45).", "r²SCAN+rVV10 single point with band energies, 2 runs (4 atoms, 108 k-points): 3 s (bands at 3 k-points) and 8 s (bands at 68 k-points) on 4 vCPUs (AMD EPYC).", "r²SCAN+rVV10+SOC single point with band energies, 2 runs (4 atoms, 49 k-points): 8 s (with a search for the band edges over many further k-points) and 10 s (bands at 7 k-points) on 4 vCPUs.", "Together these used 4.4 vCPU-minutes."]}}